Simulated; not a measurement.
{"formula": "Sc6PdGa5", "space_group": "Cmmm", "property": "orbital make-up of the electronic states", "method": {"name": "r²SCAN, with Löwdin's projections of the states", "program": "our DFT code", "known_error": "In our tests on 61 crystals, our DFT code and VASP agreed within 0.05 eV on a centre and 1 point on a share nine times in ten, but another choice of orbitals often changes a share by 10 to 60% of itself, and typically moves a centre by 0.1 eV, or by 0.3 for an early metal's d and 0.7 for a metal's p."}, "notes": ["Our DFT code projects the states on free atoms' orbitals, made orthogonal by Löwdin's method, and our own script averages over energy, so counts and shares are approximate.", "A shell's centre is the mean energy of the middle 80% of its filled states, over all its element's atoms, and its marks are the means around their 10% and 90% points. Its count includes its share of the bonds, so a formally empty shell has one too.", "Energies are from the Fermi level, and states are counted down to −12 eV, or −17 for Sc 3d, Ga 4s and Ga 4p. A shell may have gaps between its marks, so its centre is a mean and needn't be a level. Weight in a distant band can pull a mark far out, and the centre too.", "Densities of states are of both spins, and are converged to about 5%, except beside narrow peaks and in dips. Those at the Fermi level are averaged over about 0.1 eV, so beside a steep edge they take in its tail.", "The rest of the states lies in shells that aren't named, such as most elements' outer s, or in no orbital, as between the atoms. Most metals' empty p shells aren't projected on, so their neighbours' counts and shares take in part of that weight.", "The d shell of Sc is wide enough to take in part of the neighbours' states, so its weight in the filled states and at the Fermi level can be too high."], "structure": {"cell": {"a": 4.707, "b": 14.119, "c": 6.715}, "sites": [["Sc", "4k", 0, 0, 0.2514], ["Sc", "8n", 0, 0.3339, 0.2472], ["Pd", "2b", 0.5, 0, 0], ["Ga", "2c", 0.5, 0, 0.5], ["Ga", "4i", 0, 0.1622, 0], ["Ga", "4j", 0, 0.1684, 0.5]], "relaxed_in": "r²SCAN", "starting_structure": "a calculated one from the Alexandria database"}, "values": {"filled_shells": {"Sc 3d": {"electrons_per_atom": 1.9, "centre_eV": -2.08, "lower_mark_eV": -5.6, "upper_mark_eV": -0.3}, "Pd 4d": {"electrons_per_atom": 9.2, "centre_eV": -3.55, "lower_mark_eV": -4.0, "upper_mark_eV": -2.3}, "Ga 4s": {"electrons_per_atom": 1.2, "centre_eV": -6.75, "lower_mark_eV": -8.5, "upper_mark_eV": -3.4}, "Ga 4p": {"electrons_per_atom": 2.5, "centre_eV": -2.62, "lower_mark_eV": -5.9, "upper_mark_eV": -0.8}}, "states_at_the_fermi_level_per_eV_per_atom": 0.59, "mean_states_per_eV_per_atom_in_ranges_from_the_fermi_level": {"−1.5 to 0 eV": 0.48, "−0.3 to 0 eV": 0.53, "0 to 0.3 eV": 0.71, "0 to 1.5 eV": 1.06}, "shares_at_the_fermi_level_percent": {"Sc 3d": 67, "Ga 4p": 18, "Pd 4d": 9, "Ga 4s": 2, "the rest": 4}, "states_at_the_fermi_level_per_eV_per_atom_of_its_element": {"Sc 3d": 0.78, "Pd 4d": 0.63, "Ga 4s": 0.032, "Ga 4p": 0.25}}, "ground_state": {"method": "r²SCAN", "program": "our DFT code", "energy_above_hull_meV_per_atom": 38, "magnetic_order": "none"}, "notes_on_the_results": {"notes": ["Within 1.5 eV of the Fermi level the density of states, per eV and atom and averaged over about 0.1 eV, is highest (1.38) at +1.15 eV. Within 1.5 eV of the Fermi level it is lowest (0.39) at −0.40 eV."]}, "run_times": {"this_property": ["Our DFT code, r²SCAN single point with density of states (12 atoms, 384 k-points, 2,250-point k-mesh for the density of states): 46 s on 16 vCPUs (AMD EPYC)."]}}